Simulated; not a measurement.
{"formula": "AgMg2GaTe4", "space_group": "I-42m", "property": "point defect", "of": {"defect": "Ga vacancy"}, "method": {"name": "HSE06 supercell at one k-point, with the atoms held where r²SCAN+rVV10 left them after a search in PBEsol, and corrected for its size", "program": "VASP 6.6.1, with our DFT code for the band gap and the permittivities, and pydefect 0.10.1 for the correction", "known_error": "This sort of defect wasn't checked systematically, but donors' levels deeper than 0.1 eV were 0.3 eV from measured ones on average, and anion vacancies' 0.5 eV; it binds localised holes less deeply than our study in r²SCAN, by up to 2 eV in the widest gaps."}, "notes": ["Charges from +3 to −3 were calculated, in a supercell of 48 atoms whose images lie 11.9 Å apart. There, at one mean-value k-point, away from Γ, VASP relaxed 40 defect structures with PBEsol, and then, with r²SCAN+rVV10, the best at each charge that the defect held. A relaxation stops, often at its first step in the second functional, once it is predicted to gain under 4 meV more in the first or 8 meV in the second, and that gain is counted. One that runs out of steps may have up to 50 meV left. The size correction (after Kumagai and Oba) uses a static permittivity of 8.9.", "The remaining notes are on the crystal's structure and ground state.", "r²SCAN+rVV10 puts Cu's and Ag's filled d levels too high, so such a compound's gap is typically 0.6 to 1.1 eV too narrow, and can close.", "With spin–orbit coupling a gap in r²SCAN+rVV10 is usually too narrow, so it needn't be nearer the real one than the gap without."], "caution": "Some of these results are doubtful; see the notes after them.", "structure": {"cell": {"a": 6.403, "c": 12.398}, "sites": [["Ag", "2a", 0, 0, 0], ["Mg", "4d", 0, 0.5, 0.25], ["Ga", "2b", 0, 0, 0.5], ["Te", "8i", 0.2383, 0.2383, 0.3792]], "relaxed_in": "r²SCAN+rVV10", "starting_structure": "a calculated one from the Alexandria database"}, "values": {"host_band_gap_eV": 2.18, "stable_charges": null, "transition_levels": [{"charges": "+2/0", "above_valence_band_eV": null, "below_conduction_band_eV": null}, {"charges": "0/-2", "above_valence_band_eV": 1.18, "below_conduction_band_eV": 1.0}, {"charges": "-2/-3", "above_valence_band_eV": 1.58, "below_conduction_band_eV": 0.59}]}, "ground_state": {"method": "r²SCAN+rVV10", "program": "our DFT code", "energy_above_hull_meV_per_atom": 15, "magnetic_order": "none"}, "notes_on_the_results": {"notes": ["VASP then ran HSE06 on eight of the defect's structures and on the perfect cell, with the atoms held. Those are the states that were stable in r²SCAN or might become so, and the hybrid hasn't tested any other charge. The valence-band top is the perfect cell's highest level, moved by r²SCAN's step from its k-point to the true top, and the gap of 2.2 eV is HSE06's by our DFT code. These values leave out spin–orbit coupling, which narrows the ground state's gap by 0.20 eV.", "The study in r²SCAN has these doubts. The closed shell at a charge of +1 came out unstable beside a stable open one, from whose structure it wasn't started. So a lower form or spin of it may have been missed, and its energy and levels aren't settled. With the Fermi level at the conduction-band bottom, Mg on Ga's site and a distant vacancy of Mg together cost 1.6 eV less, so there this vacancy may turn into such a pair. The hybrid ran only on its structures, so a level beside a charge of +1 isn't settled here either.", "As the Fermi level rises through the gap, the defect's charge seems to go from +2 to 0, then −2, then −3. (+2/0) isn't settled, and came out 0.27 eV above the valence-band top and 1.91 eV below the conduction-band bottom. It takes more than one electron at once (negative U), and there the charge +1 lies 0.16 eV higher. (0/−2) lies 1.18 eV above the valence-band top and 1.00 eV below the conduction-band bottom. It takes more than one electron at once, but there the charge −1 lies 0.06 eV higher, so near that a negative U isn't shown. (−2/−3) lies 1.58 eV above the valence-band top and 0.59 eV below the conduction-band bottom.", "Counting from the valence-band top, the study from r²SCAN+rVV10's energies, in the same gap, has (+2/0) at 0.14 eV; (0/−1) at 0.93 eV; (−1/−2) unsettled at 1.08 eV; (−2/−3) at 1.74 eV. That study's energy at a charge of −2 isn't plain r²SCAN's, whose self-interaction tends to spread a carrier. The trapped hole's energy is taken from its orbital, as calculated in the same structure without that carrier. Not all of that study's levels are settled.", "At a charge of −3, its 4 nearest Te (at first 2.63 Å away) move about 0.15 Å inwards. At a charge of −2, with one unpaired electron and 68% of the atoms' spin on two Te, its 4 nearest Te (at first 2.63 Å away) move about 0.15 Å inwards. At a charge of 0, with one unpaired electron and 68% of the atoms' spin on two Te, its 4 nearest Te (at first 2.63 Å away) move by 0.1 to 0.6 Å inwards, and two Te have formed a bond of 2.86 Å. At a charge of +2, with one unpaired electron and 86% of the atoms' spin on four Te, one Te atom nearby moves 2.7 Å, into the empty site, and then has 3 Te at 2.90 Å.", "With self-interaction taken out, the study in r²SCAN traps a hole 1.74 eV from the valence-band top, at a charge of −2. Methods can differ by half an eV or more on such a carrier, even on one structure.", "At a charge of 0 and −1 at least one starting structure didn't settle, or rearranged the whole cell, and is left out. At a charge of −1 or above, the vacancy's holes can bond the anions around it in many ways. So further starting structures brought those anions together, or moved one towards the empty site. The most promising new structures, if any, were also relaxed in r²SCAN+rVV10, and count where it finds them clearly lower. A still lower one isn't ruled out. That near the valence-band top, and at so high a charge, (+2/0) may not lie in the gap at all, given the error of the correction for the cell's size.", "At a charge of +2 it has in effect become Te on Ga's site beside a vacancy of Te. No barrier to that change was calculated, so a plain vacancy may persist, with other levels. Only the nearest neighbours are listed, so longer bonds may be left out."]}, "run_times": {"this_property": ["Our DFT code, r²SCAN single point, 2 runs (8 atoms): 10 s (36 k-points) and 12 s (147 k-points) on 4 vCPUs (AMD EPYC).", "Our DFT code, r²SCAN single point with band energies, 3 runs (8 atoms): from 8 s (36 k-points, bands at 3 k-points) to 14 s (36 k-points, bands at 39 k-points) on 4 vCPUs (AMD EPYC), summing to 35 s.", "Our DFT code, HSE06 single point with band energies (8 atoms, 75 k-points, bands at 2 k-points): 93 s on 16 vCPUs (AMD EPYC).", "Our DFT code, r²SCAN DFPT Γ-point phonons, permittivity and Born charges with their ground state (8 atoms, 75 k-points, 7×7×7 k-mesh for the density and further k-points of its own for the field's response): 78 s on 16 vCPUs (AMD EPYC).", "pydefect, finite-size charge corrections, 57 runs: 2 to 4 s each on 4 vCPUs, summing to 2.1 min.", "Its runs, timed or not, include those on the perfect crystal, and the semilocal search for the defect's structures."]}}